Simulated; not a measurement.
{"formula": "TiFe6Ge6", "space_group": "P6/mmm", "property": "phonon spectrum", "method": {"name": "harmonic phonons by finite displacements in r²SCAN", "program": "The DFT code for the forces and phonopy 4.13 for the interpolation, with our own scripts for the force constants and sums", "known_error": "In our tests on crystals that r²SCAN makes magnetic metals, the highest optical frequency at Γ, without any longitudinal shift, was typically 4% from the measured one and at worst 19% (12 crystals), but it gave a stable ferromagnet (hcp Co) a large imaginary mode in two programs."}, "notes": ["The force constants are from frozen waves at 8 distinct wavevectors, on a superlattice that is at least 16 Å across.", "The k-mesh stands for a supercell 40 Å across, and not the 48 or more that we aim at in a metal, to keep within our limits on one calculation's memory and time.", "The electrons are smeared by 0.15 eV, which weakens any anomaly that comes from the Fermi surface.", "The sums over the modes are given whether or not the crystal survives to each temperature, and leave out anharmonicity, thermal expansion, the electrons' part and the spins' part.", "The k-points can move a metal's low modes far: in our tests a denser mesh raised one by half in one metal, and made a large imaginary one real in another.", "An instability that the Fermi surface causes between the calculated wavevectors could be missed, as could a weak one to a uniform strain.", "The Debye temperature is that of a Debye spectrum with the same mean frequency, and can lie far from the usual one, which rests on the sound waves.", "The dispersion's lines are in the reciprocal axes of the conventional cell, and run from Γ up to the wave that doubles the primitive cell. A point with * is interpolated, which is least sure for the lowest branches, and can make a real mode imaginary.", "The remaining notes are on the crystal's structure and ground state.", "r²SCAN puts the magnetic metals Cr, Fe and Co too low in energy beside many of their compounds, so one that has been made can seem unstable, most of all where that element is among its competing phases.", "r²SCAN can give a metal moments that are too large, or that the real one lacks, and can choose the wrong order."], "caution": "Some of these results are doubtful; see the notes after them.", "values": {"has_imaginary_modes": false, "highest_frequency_cm-1": 340, "optical_frequencies_at_gamma_cm-1": [109, 109, 117, 117, 122, 131, 131, 140, 140, 166, 166, 169, 187, 187, 187, 187, 194, 194, 199, 203, 208, 209, 231, 241, 241, 245, 245, 267, 267, 270, 270, 289, 289, 311, 320, 340], "frequencies_at_zone_boundary_cm-1": {"A": [58, 58, 67, 67, 112, 129, 132, 132, 138, 138, 141, 141, 148, 148, 161, 163, 186, 186, 187, 187, 193, 193, 202, 205, 221, 225, 232, 268, 268, 269, 269, 269, 269, 272, 272, 302, 311, 322, 332], "M": [99, 100, 116, 120, 120, 120, 128, 130, 134, 148, 153, 155, 158, 162, 169, 170, 176, 176, 184, 189, 191, 200, 210, 219, 223, 233, 234, 237, 237, 242, 256, 262, 267, 287, 288, 289, 298, 312, 321], "L": [104, 111, 113, 116, 119, 124, 129, 132, 148, 150, 152, 153, 153, 162, 166, 170, 177, 180, 186, 192, 195, 196, 211, 219, 227, 231, 233, 239, 240, 250, 251, 263, 264, 264, 266, 301, 310, 316, 319]}, "dispersion_cm-1": {"(ζ, 0, 0)": {"ζ = 0": [0, 0, 0, 109, 109, 117, 117, 122, 131, 131, 140, 140, 166, 166, 169, 187, 187, 187, 187, 194, 194, 199, 203, 208, 209, 231, 241, 241, 245, 245, 267, 267, 271, 271, 289, 289, 311, 320, 340], "ζ = 1/4": [59, 64, 105, 114, 117, 120, 125, 128, 128, 138, 141, 141, 159, 163, 178, 182, 187, 188, 190, 190, 194, 204, 206, 210, 212, 214, 238, 241, 245, 260, 266, 267, 270, 273, 280, 288, 305, 317, 334], "ζ = 1/2": [99, 100, 116, 120, 120, 120, 128, 130, 134, 148, 153, 155, 158, 162, 169, 170, 176, 176, 184, 189, 191, 200, 210, 219, 223, 233, 234, 237, 237, 242, 256, 262, 267, 287, 288, 289, 298, 312, 321]}, "(ζ, ζ, 0)": {"ζ = 0": [0, 0, 0, 109, 109, 117, 117, 122, 131, 131, 140, 140, 166, 166, 169, 187, 187, 187, 187, 194, 194, 199, 203, 208, 209, 231, 241, 241, 245, 245, 267, 267, 271, 271, 289, 289, 311, 320, 340], "ζ = 1/3*": [99, 101, 119, 121, 124, 124, 129, 129, 133, 133, 155, 155, 159, 161, 161, 181, 188, 188, 193, 193, 199, 204, 209, 209, 217, 217, 218, 223, 234, 238, 262, 262, 283, 288, 288, 298, 298, 311, 311], "ζ = 1/2": [99, 100, 116, 120, 120, 120, 128, 130, 134, 148, 153, 155, 158, 162, 169, 170, 176, 176, 184, 189, 191, 200, 210, 219, 223, 233, 234, 237, 237, 242, 256, 262, 267, 287, 288, 289, 298, 312, 321]}, "(0, 0, ζ)": {"ζ = 0": [0, 0, 0, 109, 109, 117, 117, 122, 131, 131, 140, 140, 166, 166, 169, 187, 187, 187, 187, 194, 194, 199, 203, 208, 209, 231, 241, 241, 245, 245, 267, 267, 271, 271, 289, 289, 311, 320, 340], "ζ = 1/4*": [31, 31, 67, 90, 90, 127, 127, 133, 134, 134, 139, 139, 157, 158, 158, 186, 186, 188, 188, 194, 194, 197, 200, 208, 213, 219, 229, 253, 253, 268, 268, 270, 270, 280, 284, 284, 315, 318, 337], "ζ = 1/2": [58, 58, 67, 67, 112, 129, 132, 132, 138, 138, 141, 141, 148, 148, 161, 163, 186, 186, 187, 187, 193, 193, 202, 205, 221, 225, 232, 268, 268, 269, 269, 269, 269, 272, 272, 302, 311, 322, 332]}}, "density_of_states": {"bin_width_cm-1": 20, "percent_of_modes": [0, 0, 0, 1, 3, 6, 12, 10, 9, 12, 10, 7, 6, 10, 4, 6, 2]}, "mean_frequency_cm-1": 197, "mean_frequency_by_element_cm-1": {"Ti": 184, "Fe": 227, "Ge": 169}, "debye_temperature_of_the_mean_frequency_K": 378, "widest_gap_cm-1": 0, "zero_point_energy_meV_per_atom": 36.6, "vibrational_free_energy_meV_per_atom": {"50 K": 36, "100 K": 34, "200 K": 20, "298 K": -5, "600 K": -124, "1000 K": -341}, "vibrational_entropy_J_per_K_mol_atoms": {"50 K": 1.6, "100 K": 7.7, "200 K": 19.9, "298 K": 28.7, "600 K": 45.4, "1000 K": 58.0}, "isochoric_heat_capacity_J_per_K_mol_atoms": {"50 K": 4.5, "100 K": 13.6, "200 K": 20.9, "298 K": 23.0, "600 K": 24.4, "1000 K": 24.8}, "isochoric_specific_heat_at_298_K_J_per_g_K": 0.365, "mean_on_site_force_constant_N_per_m": {"Ti": 99, "Fe": 182, "Ge": 139}, "rms_displacement_along_one_axis_at_298_K_Å": {"Ti": 0.077, "Fe": 0.063, "Ge": 0.073}, "rms_displacement_along_one_axis_at_0_K_Å": {"Ti": 0.045, "Fe": 0.038, "Ge": 0.04}, "rms_displacement_by_axis_at_298_K_Å": {"Ti": {"c": 0.079, "perpendicular to c": 0.076}, "Fe": {"c": 0.063, "perpendicular to c": 0.064}, "Ge": {"c": 0.064, "perpendicular to c": 0.077}}}, "structure": {"cell": {"a": 5.024, "c": 8.077}, "sites": [["Ti", "1a", 0, 0, 0], ["Fe", "6i", 0.5, 0, 0.2494], ["Ge", "2c", "1/3", "2/3", 0], ["Ge", "2d", "1/3", "2/3", 0.5], ["Ge", "2e", 0, 0, 0.3308]], "relaxed_in": "r²SCAN", "starting_structure": "a calculated one from the Materials Project"}, "ground_state": {"method": "r²SCAN", "program": "dft", "energy_above_hull_meV_per_atom": 7, "magnetic_order": "antiferromagnetic"}, "notes_on_the_results": {"notes": ["The zone's boundary is listed only where a wave doubles the cell. The softest mode there has 62% of its kinetic energy on Ge and 38% on Fe, and moves the atoms mostly perpendicular to c. Ge moves furthest.", "The spectrum has no gap wider than 6 cm⁻¹.", "It's calculated as a metal, without LO–TO splitting, so if the real crystal has a gap, the top of each band of modes may be too low.", "The forces are those of its calculated antiferromagnetic order at 0 K."]}, "run_times": {"this_property": ["r²SCAN single point (13 atoms, 384 k-points, spin-polarised): 69 s on 4 vCPUs (Intel Xeon).", "r²SCAN single point, 52 runs (spin-polarised): from 91 s (13 atoms, 384 k-points) to 19 min (52 atoms, 96 k-points) on 16 vCPUs, summing to 6.0 h.", "phonopy, phonon spectrum and thermal properties from given force constants (13 atoms): 2 s on 4 vCPUs (AMD EPYC).", "phonopy, phonon density of states from given force constants (13 atoms): 2 s on 4 vCPUs (AMD EPYC).", "phonopy, phonon dispersion from given force constants (13 atoms): 2 s on 4 vCPUs (AMD EPYC).", "Together these used 97 vCPU-hours."]}}